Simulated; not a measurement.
{"material": "amorphous Mg₂Y₂O₅ on monolayer WSe₂", "family": "amorphous insulators on monolayer channels", "design": {"channel": "WSe2", "host": "Mg", "guest": "Y", "share": 0.5, "nitrogen": 0}, "what": "one periodic stack of amorphous Mg₂Y₂O₅ and monolayer WSe₂, with two interfaces", "formula": "Mg30W12Y30H8O79Se24", "method": "A stack is periodic, with one perfect trigonal prismatic sheet of 12 formula units between the two faces of a film of the insulator. The film was melted and quenched alone by the learned potential PET-MAD, with every mass set to 25 u, and four hydrogens on each face, which extra anions balance (two H₂O in an oxide). Restraints kept it within 21 Å, the anions apart, and each hydrogen on an anion near its face. That potential, with D3's dispersion, laid the sheet on the film and set the stack's height. Then r²SCAN+rVV10 relaxed its atoms for up to about eight steps at Γ, and r²SCAN at one other k-point lined up the sheet and the film's middle by the potentials at their atoms. The insulator's edges are medians over 6 cells of the glass alone, which PET-MAD quenched and r²SCAN relaxed. They are from PBE0 with 1/ε∞ of exact exchange, in one snapshot of PET-MAD's zero-point and 300 K vibrations. The sheet is cut from the 2H crystal, as r²SCAN+rVV10 relaxes that. Its edges are the free sheet's in HSE06, each moved as spin–orbit coupling moves r²SCAN's. The code is our DFT code, but for the crystal, the spin–orbit shifts and the glass's ε∞, which are VASP's.", "check_against_measurements": {"summary": "This method failed its check, against 20 barriers for holes by photoemission on MoS₂ and WS₂ of one or more layers. A change of insulator was 1.31 eV off (root mean square), where 0.5 was allowed and predicting no change gives 1.28. The values were 1.0 eV off, and the worst, one each of TiO₂ and ZnO, 2.5 eV. Three changes of channel on silica were 0.95 eV off, against 0.57. Six conduction edges by internal photoemission were from 0.4 eV too low to 1.4 eV too high. These figures are from before hydrogen was tethered to the anions in the melt. The channel's gap, which the barrier for electrons subtracts, is unchecked, as are the density, the permittivity and the bonds.", "properties": {}}, "caveats": ["The barriers rest on the dipoles of the film's faces, which the potential and the assumed amount of hydrogen set, and the standard errors leave that out. The potential feels no long-range field, and nothing keeps a film unpolarised. So a stack's barriers are for the film's middle, between faces whose own can differ by 2 eV. An insulator that is grown on a sheet may meet it quite differently, and its screening of the sheet's gap isn't included.", "A stack has a gap if r²SCAN gives it over 0.3 eV at its one k-point. The others are averaged in, and the mean is unsound if they are the majority.", "By our own rule, a cell is partly crystallised if its cations' strongest Bragg peak is over half a perfect crystal's. Glassy ones have 0.15 to 0.4 of it, and some lie between.", "The hybrid's gaps of these glasses can miss those of real films by about 2 eV either way. Silica's is 9.9 eV against a measured 8.9 (Afanas'ev and Stesmans, 2000).", "The quick quench leaves defects in some films, such as molecules of water, or silicon with under four anions."], "this_stack": {"electron_barrier_ev": 2.323, "hole_barrier_ev": 1.58, "r2scan_gap_at_one_k_point_ev": 2.117}, "mean_of_all_stacks": {"electron_barrier_ev": 2.53, "hole_barrier_ev": 1.376, "percent_with_a_gap": 100.0}, "partly_crystallised": false, "strongest_bragg_peak_of_the_cations": 0.295, "closest_pair_across_without_hydrogen": {"atoms": "Se–O", "angstrom": 2.89}, "hydrogens_on_no_anion": 0, "oxygens_with_two_or_more_hydrogens": 0, "quench_ps": 14.7, "structure_from_learned_potential": {"lattice_angstrom": [[11.424, 0.0, 0.0], [-5.712, 9.894, 0.0], [0.0, 0.0, 25.44]], "sites_fractional": [["W", 0.1598, 0.6693, 0.0649], ["Se", 0.8258, 0.3359, 0.9994], ["Se", 0.8247, 0.337, 0.1288], ["W", 0.3274, 0.0017, 0.064], ["Se", 0.9934, 0.669, 0.9988], ["Se", 0.9931, 0.6697, 0.13], ["W", 0.1611, 0.1692, 0.0645], ["Se", 0.8242, 0.8344, 0.9998], ["Se", 0.8269, 0.8353, 0.1307], ["W", 0.3251, 0.502, 0.0658], ["Se", 0.991, 0.1675, 0.0008], ["Se", 0.9941, 0.1689, 0.1292], ["W", 0.492, 0.836, 0.0655], ["Se", 0.16, 0.5019, 0.9996], ["Se", 0.1585, 0.5027, 0.1308], ["W", 0.4925, 0.3352, 0.065], ["Se", 0.1594, 0.0018, 0.9985], ["Se", 0.1607, 0.0011, 0.1281], ["W", 0.6596, 0.6693, 0.0655], ["Se", 0.327, 0.337, 1.0], ["Se", 0.326, 0.3347, 0.1307], ["W", 0.8241, 0.0002, 0.0656], ["Se", 0.4914, 0.6687, 0.001], ["Se", 0.493, 0.6694, 0.1307], ["W", 0.6582, 0.1681, 0.0647], ["Se", 0.3266, 0.8346, 0.999], ["Se", 0.3257, 0.8363, 0.1306], ["W", 0.8271, 0.5042, 0.0646], ["Se", 0.4933, 0.1701, 0.9989], ["Se", 0.4922, 0.1683, 0.13], ["W", 0.992, 0.8347, 0.0642], ["Se", 0.6595, 0.5027, 0.0004], ["Se", 0.6597, 0.502, 0.1305], ["W", 0.993, 0.3372, 0.065], ["Se", 0.6588, 0.0011, 0.9997], ["Se", 0.6593, 0.0031, 0.1308], ["Mg", 0.9851, 0.6931, 0.4429], ["Mg", 0.1689, 0.7133, 0.7041], ["Y", 0.5854, 0.9699, 0.5455], ["O", 0.9126, 0.1787, 0.6807], ["O", 0.8751, 0.2306, 0.227], ["Y", 0.6519, 0.3678, 0.8605], ["Y", 0.3202, 0.9379, 0.6198], ["O", 0.828, 0.5676, 0.8522], ["O", 0.9628, 0.9532, 0.6059], ["Mg", 0.6459, 0.9232, 0.4082], ["Mg", 0.1742, 0.5199, 0.2825], ["O", 0.8674, 0.0514, 0.3003], ["O", 0.3809, 0.9483, 0.5171], ["O", 0.7939, 0.641, 0.3239], ["Y", 0.3128, 0.3079, 0.6593], ["Y", 0.8528, 0.8581, 0.3325], ["O", 0.5009, 0.833, 0.8288], ["O", 0.6612, 0.6978, 0.7948], ["O", 0.3243, 0.6807, 0.3086], ["O", 0.2279, 0.1855, 0.361], ["O", 0.6571, 0.1652, 0.5106], ["O", 0.6028, 0.8467, 0.6909], ["O", 0.6644, 0.3697, 0.3561], ["O", 0.75, 0.0134, 0.6003], ["Y", 0.4993, 0.4986, 0.7509], ["Mg", 0.4279, 0.8829, 0.3125], ["Y", 0.8035, 0.3622, 0.5433], ["O", 0.4884, 0.1364, 0.4203], ["Y", 0.6974, 0.9027, 0.771], ["O", 0.1278, 0.6931, 0.8577], ["Mg", 0.9443, 0.1225, 0.6099], ["O", 0.5126, 0.7557, 0.5842], ["O", 0.6235, 0.3788, 0.5788], ["O", 0.7277, 0.2986, 0.6716], ["Mg", 0.9934, 0.0645, 0.8604], ["O", 0.8872, 0.5781, 0.5722], ["Y", 0.4814, 0.1679, 0.3341], ["O", 0.5352, 0.0583, 0.6183], ["Y", 0.7831, 0.5164, 0.6493], ["Mg", 0.4296, 0.697, 0.6539], ["O", 0.3467, 0.146, 0.5893], ["O", 0.2206, 0.5287, 0.5324], ["O", 0.0538, 0.8898, 0.3436], ["Mg", 0.3049, 0.7673, 0.8179], ["O", 0.004, 0.3567, 0.7674], ["O", 0.1373, 0.3329, 0.2895], ["O", 0.9954, 0.7528, 0.7623], ["Mg", 0.9338, 0.7727, 0.5671], ["Y", 0.0315, 0.1596, 0.7452], ["O", 0.0842, 0.6576, 0.498], ["O", 0.1203, 0.2464, 0.8869], ["O", 0.2561, 0.341, 0.7429], ["O", 0.885, 0.9217, 0.7323], ["O", 0.2725, 0.1783, 0.479], ["Y", 0.3146, 0.3677, 0.4305], ["O", 0.7879, 0.1111, 0.4167], ["Y", 0.7177, 0.8137, 0.6214], ["O", 0.7425, 0.7198, 0.5476], ["Mg", 0.1905, 0.0369, 0.2987], ["Mg", 0.3039, 0.3354, 0.3097], ["Mg", 0.6764, 0.5346, 0.5165], ["O", 0.0765, 0.0461, 0.2431], ["O", 0.4833, 0.2991, 0.7961], ["O", 0.8271, 0.7203, 0.6609], ["Mg", 0.7647, 0.1513, 0.2891], ["O", 0.1972, 0.8658, 0.4285], ["O", 0.6518, 0.1623, 0.8699], ["Y", 0.0968, 0.871, 0.8318], ["O", 0.9752, 0.3846, 0.597], ["O", 0.7657, 0.3521, 0.792], ["O", 0.617, 0.8516, 0.4818], ["O", 0.0309, 0.6095, 0.3823], ["O", 0.3688, 0.2261, 0.2719], ["Y", 0.3224, 0.3095, 0.8502], ["O", 0.646, 0.0747, 0.7604], ["O", 0.163, 0.1073, 0.6972], ["Mg", 0.3948, 0.9413, 0.4355], ["O", 0.4415, 0.5346, 0.6736], ["O", 0.9393, 0.8787, 0.8727], ["O", 0.3283, 0.9545, 0.8113], ["Y", 0.6862, 0.0769, 0.6738], ["O", 0.3689, 0.5119, 0.8207], ["Mg", 0.7796, 0.7043, 0.8652], ["Mg", 0.5377, 0.2302, 0.6278], ["O", 0.2347, 0.9133, 0.6983], ["O", 0.4614, 0.2498, 0.6934], ["Y", 0.8109, 0.8457, 0.4739], ["O", 0.1013, 0.314, 0.4305], ["Y", 0.6456, 0.5505, 0.3861], ["O", 0.1561, 0.256, 0.6055], ["Y", 0.1222, 0.5236, 0.4486], ["Mg", 0.5235, 0.016, 0.8214], ["O", 0.9838, 0.5577, 0.6859], ["Y", 0.1344, 0.0192, 0.4187], ["O", 0.1619, 0.092, 0.8135], ["Mg", 0.2056, 0.4698, 0.774], ["Y", 0.1009, 0.6095, 0.5828], ["O", 0.464, 0.8612, 0.3869], ["O", 0.3324, 0.5805, 0.4332], ["O", 0.0222, 0.5406, 0.2561], ["O", 0.4314, 0.4732, 0.3582], ["O", 0.0285, 0.8971, 0.498], ["O", 0.8707, 0.3072, 0.3411], ["O", 0.6763, 0.3898, 0.4747], ["O", 0.5785, 0.0698, 0.3005], ["O", 0.9157, 0.3646, 0.4737], ["O", 0.9321, 0.9899, 0.4074], ["Mg", 0.8163, 0.2164, 0.7991], ["O", 0.2723, 0.7212, 0.6405], ["Mg", 0.1031, 0.349, 0.5575], ["Mg", 0.8062, 0.7111, 0.7433], ["O", 0.2029, 0.6371, 0.765], ["O", 0.613, 0.646, 0.9032], ["Y", 0.9825, 0.2, 0.3619], ["O", 0.4941, 0.487, 0.4841], ["O", 0.6563, 0.7632, 0.3792], ["O", 0.8031, 0.6644, 0.4467], ["O", 0.6926, 0.5132, 0.7288], ["O", 0.4879, 0.373, 0.8997], ["Y", 0.9571, 0.5417, 0.7862], ["O", 0.8726, 0.0828, 0.812], ["Mg", 0.6328, 0.3184, 0.7379], ["Y", 0.0297, 0.8963, 0.6803], ["O", 0.1239, 0.8327, 0.5853], ["O", 0.3055, 0.9579, 0.3173], ["Mg", 0.5142, 0.6769, 0.8491], ["Mg", 0.1615, 0.799, 0.3547], ["Mg", 0.9253, 0.1976, 0.4707], ["Y", 0.8743, 0.5009, 0.3226], ["O", 0.9904, 0.1565, 0.5309], ["Y", 0.4462, 0.6406, 0.5099], ["Mg", 0.4342, 0.6696, 0.3688], ["Y", 0.4791, 0.2095, 0.5065], ["Mg", 0.9386, 0.3642, 0.6778], ["Mg", 0.1836, 0.8516, 0.5076], ["Y", 0.3162, 0.1017, 0.7513], ["Y", 0.1431, 0.0904, 0.5527], ["Y", 0.7237, 0.2656, 0.4215], ["Mg", 0.0044, 0.1704, 0.2446], ["H", 0.035, 0.5978, 0.2263], ["H", 0.0963, 0.0216, 0.2093], ["H", 0.912, 0.3258, 0.2212], ["H", 0.3905, 0.2323, 0.2352], ["H", 0.0943, 0.6608, 0.8925], ["H", 0.5638, 0.5469, 0.9085], ["H", 0.6572, 0.1273, 0.9037], ["H", 0.0997, 0.2949, 0.9126]]}, "structure_after_r2scan": {"lattice_angstrom": [[11.424, 0.0, 0.0], [-5.712, 9.894, 0.0], [0.0, 0.0, 25.44]], "sites_fractional": [["W", 0.1408, 0.649, 0.0643], ["Se", 0.8068, 0.3157, 0.9983], ["Se", 0.806, 0.3166, 0.1294], ["W", 0.3086, 0.9816, 0.0635], ["Se", 0.974, 0.6487, 0.9981], ["Se", 0.9735, 0.6491, 0.1295], ["W", 0.1416, 0.149, 0.0635], ["Se", 0.8046, 0.8138, 0.9987], ["Se", 0.8079, 0.8148, 0.1307], ["W", 0.3066, 0.4812, 0.0653], ["Se", 0.9714, 0.1465, 0.9993], ["Se", 0.9753, 0.1485, 0.129], ["W", 0.4729, 0.815, 0.0653], ["Se", 0.1407, 0.4814, 0.999], ["Se", 0.1392, 0.4815, 0.1304], ["W", 0.474, 0.3155, 0.0644], ["Se", 0.1408, 0.9817, 0.9976], ["Se", 0.1414, 0.9806, 0.1277], ["W", 0.6402, 0.6488, 0.0652], ["Se", 0.3088, 0.3167, 0.9987], ["Se", 0.3067, 0.3138, 0.1304], ["W", 0.8061, 0.98, 0.065], ["Se", 0.4725, 0.6481, 0.0001], ["Se", 0.4732, 0.6483, 0.1311], ["W", 0.6403, 0.149, 0.0643], ["Se", 0.3081, 0.8144, 0.9983], ["Se", 0.3064, 0.8156, 0.1303], ["W", 0.8069, 0.4826, 0.064], ["Se", 0.4747, 0.1503, 0.9981], ["Se", 0.4735, 0.148, 0.1299], ["W", 0.9725, 0.8148, 0.0635], ["Se", 0.6402, 0.4829, 0.9993], ["Se", 0.6407, 0.4815, 0.1305], ["W", 0.9725, 0.3152, 0.0645], ["Se", 0.6397, 0.9807, 0.9992], ["Se", 0.6406, 0.9829, 0.1306], ["Mg", 0.994, 0.7012, 0.4415], ["Mg", 0.1717, 0.7155, 0.7041], ["Y", 0.5885, 0.9743, 0.5458], ["O", 0.9156, 0.1823, 0.6817], ["O", 0.8903, 0.2471, 0.2261], ["Y", 0.6514, 0.3689, 0.8597], ["Y", 0.3226, 0.9437, 0.6212], ["O", 0.8287, 0.5674, 0.8544], ["O", 0.967, 0.9573, 0.6062], ["Mg", 0.6487, 0.9294, 0.4083], ["Mg", 0.1851, 0.5268, 0.2842], ["O", 0.871, 0.0578, 0.299], ["O", 0.3869, 0.9561, 0.5163], ["O", 0.7997, 0.6479, 0.3224], ["Y", 0.3153, 0.3094, 0.6605], ["Y", 0.8585, 0.8649, 0.332], ["O", 0.5034, 0.8359, 0.8297], ["O", 0.6635, 0.7006, 0.7964], ["O", 0.3421, 0.6883, 0.3045], ["O", 0.2542, 0.1923, 0.3608], ["O", 0.6635, 0.1707, 0.5112], ["O", 0.6078, 0.8496, 0.691], ["O", 0.67, 0.3775, 0.3563], ["O", 0.7541, 0.0187, 0.6003], ["Y", 0.5007, 0.501, 0.752], ["Mg", 0.4358, 0.8903, 0.3113], ["Y", 0.8094, 0.3688, 0.543], ["O", 0.4954, 0.1428, 0.4203], ["Y", 0.7, 0.9056, 0.7715], ["O", 0.129, 0.6937, 0.8578], ["Mg", 0.9487, 0.1267, 0.6106], ["O", 0.5166, 0.7589, 0.584], ["O", 0.6286, 0.3836, 0.5795], ["O", 0.7311, 0.3018, 0.6717], ["Mg", 0.9938, 0.0646, 0.8615], ["O", 0.894, 0.5847, 0.5724], ["Y", 0.4848, 0.1756, 0.3346], ["O", 0.5377, 0.0612, 0.6188], ["Y", 0.788, 0.5211, 0.6494], ["Mg", 0.4329, 0.7012, 0.6539], ["O", 0.351, 0.1516, 0.5902], ["O", 0.2259, 0.5331, 0.5314], ["O", 0.0601, 0.8996, 0.3428], ["Mg", 0.3072, 0.7694, 0.8182], ["O", 0.0079, 0.3594, 0.769], ["O", 0.1457, 0.3392, 0.2919], ["O", 0.9943, 0.7543, 0.7641], ["Mg", 0.9396, 0.7792, 0.5659], ["Y", 0.0334, 0.1619, 0.7465], ["O", 0.0927, 0.6655, 0.4967], ["O", 0.1204, 0.2453, 0.8894], ["O", 0.2607, 0.3405, 0.7464], ["O", 0.8881, 0.9255, 0.7337], ["O", 0.2791, 0.1858, 0.4797], ["Y", 0.3228, 0.3743, 0.43], ["O", 0.792, 0.117, 0.417], ["Y", 0.7221, 0.8183, 0.6203], ["O", 0.7485, 0.7264, 0.5461], ["Mg", 0.1995, 0.0456, 0.2984], ["Mg", 0.3149, 0.3425, 0.3094], ["Mg", 0.6812, 0.5398, 0.5168], ["O", 0.0869, 0.0591, 0.2429], ["O", 0.4846, 0.3038, 0.7972], ["O", 0.828, 0.7237, 0.6614], ["Mg", 0.77, 0.1604, 0.2868], ["O", 0.2023, 0.8745, 0.4277], ["O", 0.6519, 0.1653, 0.8705], ["Y", 0.0979, 0.8719, 0.8326], ["O", 0.9815, 0.3924, 0.5974], ["O", 0.7672, 0.3543, 0.792], ["O", 0.6218, 0.8583, 0.4818], ["O", 0.0399, 0.6166, 0.3805], ["O", 0.3789, 0.2354, 0.2696], ["Y", 0.3215, 0.3107, 0.8502], ["O", 0.6492, 0.0767, 0.7608], ["O", 0.1647, 0.1104, 0.6978], ["Mg", 0.3996, 0.9479, 0.4349], ["O", 0.4392, 0.5358, 0.6754], ["O", 0.9418, 0.8796, 0.8756], ["O", 0.3299, 0.9571, 0.8121], ["Y", 0.6888, 0.0793, 0.674], ["O", 0.3699, 0.5149, 0.8228], ["Mg", 0.7817, 0.7057, 0.8654], ["Mg", 0.5426, 0.2347, 0.6286], ["O", 0.2341, 0.915, 0.6993], ["O", 0.4628, 0.2493, 0.6943], ["Y", 0.8151, 0.8501, 0.4719], ["O", 0.1076, 0.317, 0.4293], ["Y", 0.6519, 0.5572, 0.3856], ["O", 0.1606, 0.2608, 0.6064], ["Y", 0.1287, 0.5288, 0.448], ["Mg", 0.5254, 0.0186, 0.8217], ["O", 0.9847, 0.5602, 0.6883], ["Y", 0.1414, 0.0293, 0.4187], ["O", 0.162, 0.0929, 0.8148], ["Mg", 0.2091, 0.4729, 0.7745], ["Y", 0.1079, 0.6167, 0.5812], ["O", 0.4676, 0.8667, 0.3861], ["O", 0.3384, 0.5862, 0.4322], ["O", 0.0309, 0.5418, 0.2563], ["O", 0.4395, 0.4824, 0.3578], ["O", 0.0334, 0.9045, 0.4972], ["O", 0.8735, 0.3137, 0.3401], ["O", 0.6823, 0.3956, 0.4754], ["O", 0.584, 0.0796, 0.299], ["O", 0.9224, 0.3709, 0.4735], ["O", 0.9394, 0.9991, 0.4062], ["Mg", 0.819, 0.2194, 0.7992], ["O", 0.2753, 0.7262, 0.6403], ["Mg", 0.1084, 0.3545, 0.5583], ["Mg", 0.807, 0.7137, 0.7434], ["O", 0.207, 0.6402, 0.7649], ["O", 0.6152, 0.6476, 0.9049], ["Y", 0.9796, 0.2044, 0.3627], ["O", 0.5032, 0.4972, 0.482], ["O", 0.6654, 0.7721, 0.3802], ["O", 0.8126, 0.6719, 0.4444], ["O", 0.6933, 0.5158, 0.729], ["O", 0.4853, 0.37, 0.9016], ["Y", 0.9592, 0.5441, 0.786], ["O", 0.8741, 0.0851, 0.8135], ["Mg", 0.6355, 0.3216, 0.7377], ["Y", 0.0305, 0.8998, 0.6809], ["O", 0.13, 0.8392, 0.5842], ["O", 0.3112, 0.9627, 0.3155], ["Mg", 0.5165, 0.6798, 0.8503], ["Mg", 0.1666, 0.8091, 0.3542], ["Mg", 0.9306, 0.2031, 0.4713], ["Y", 0.8798, 0.5082, 0.322], ["O", 0.9964, 0.1626, 0.5312], ["Y", 0.4518, 0.647, 0.5089], ["Mg", 0.4421, 0.6751, 0.3676], ["Y", 0.4852, 0.214, 0.5073], ["Mg", 0.9415, 0.3679, 0.6779], ["Mg", 0.1895, 0.8599, 0.507], ["Y", 0.3164, 0.1039, 0.7522], ["Y", 0.148, 0.0964, 0.5529], ["Y", 0.7282, 0.2723, 0.4215], ["Mg", 0.0136, 0.1808, 0.2468], ["H", 0.0504, 0.6055, 0.2283], ["H", 0.1086, 0.0352, 0.2095], ["H", 0.9327, 0.3446, 0.2271], ["H", 0.4025, 0.2407, 0.2331], ["H", 0.0896, 0.6568, 0.8916], ["H", 0.5645, 0.548, 0.9091], ["H", 0.6574, 0.1297, 0.9042], ["H", 0.0941, 0.2995, 0.9094]]}, "definitions": "The barrier for holes is the channel's valence edge less the insulator's, and that for electrons is the insulator's conduction edge less the channel's. By our own rule, the glass's valence edge passes over one filled level for every 20 anions, which in oxides usually puts it 0.2 to 0.7 eV under the highest, and with nitrogen can put it further. Its conduction edge passes over up to as many empty levels that are spread over fewer than ten atoms.", "run_times": ["r²SCAN and HSE06 on the channel in our DFT code, 2 runs (3 to 12 atoms): 24 to 45 s each on 16 vCPUs (AMD EPYC, Intel Xeon).", "melt, quench and vibrations of the glass with PET-MAD, 6 runs (108 atoms): 1,428 to 1,977 s each on 4 vCPUs (AMD EPYC).", "r²SCAN relaxation of the glass in our DFT code, 6 runs (108 atoms): 84 to 479 s each on 16 vCPUs (AMD EPYC, Intel Xeon).", "levels of the glass in our DFT code, once with HSE06 and twice with dielectric-dependent PBE0, 6 runs (108 atoms): 195 to 563 s each on 16 vCPUs (AMD EPYC, Intel Xeon).", "melt and quench of the film with PET-MAD, 16 runs (147 atoms): 1,345 to 2,905 s each on 4 vCPUs (AMD EPYC, Intel Xeon).", "relaxation of the sheet on the film with PET-MAD and D3, 16 runs (183 atoms): 555 to 850 s each on 4 vCPUs (AMD EPYC).", "r²SCAN+rVV10 relaxation of the stack in our DFT code, 16 runs (183 atoms): 96 to 164 s each on 16 vCPUs (AMD EPYC, Intel Xeon)."]}